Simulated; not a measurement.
{"formula": "K2Ca2Si2O7", "space_group": "P-31m", "property": "effective masses", "method": {"name": "r²SCAN without spin–orbit coupling or phonons, as the bare bands' conductivity masses, averaged over each edge's carriers at 300 K", "program": "The DFT code and BoltzTraP2 26.3.1", "known_error": "We have no test on bands as narrow as its holes', whose masses depend strongly on the functional, and whose real carriers often hop as small polarons, while in our tests the electrons' masses of 12 semiconductors were 8% off HSE06's."}, "notes": ["A carrier's mass is the harmonic mean over directions.", "The distance to the next band is the least at one k-point, among the states within 0.1 eV of the edge.", "The remaining notes are on the crystal's structure and ground state.", "The gap in r²SCAN is typically 20 to 30% too narrow, by our tests."], "structure": {"cell": {"a": 5.41, "c": 6.893}, "sites": [["K", "2c", "1/3", "2/3", 0], ["Ca", "2d", "1/3", "2/3", 0.5], ["Si", "2e", 0, 0, 0.2426], ["O", "1a", 0, 0, 0], ["O", "6k", 0.2915, 0, 0.3027]], "relaxed_in": "r²SCAN", "starting_structure": "a calculated one, made by putting other elements into a structure from the Materials Project or the Crystallography Open Database and relaxing it with the learned potential PET-OMat"}, "values": {"electron_mass_mₑ": 0.45, "electron_masses_by_direction_mₑ": {"in the ab plane": 0.44, "along c": 0.47}, "electron_density_of_states_mass_mₑ": 0.45, "effective_density_of_conduction_states_at_300_K_per_cm3": 7.5e+18, "conduction_bottom_at": "Γ", "distance_to_the_next_conduction_band_eV": 1.29, "hole_mass_mₑ": 4.6, "hole_masses_by_direction_mₑ": {"in the ab plane": 8.1, "along c": 2.5}, "hole_density_of_states_mass_mₑ": 9.9, "effective_density_of_valence_states_at_300_K_per_cm3": 7.8e+20, "valence_top_at": "A", "distance_to_the_next_valence_band_eV": 0.0}, "ground_state": {"method": "r²SCAN", "program": "dft", "energy_above_hull_meV_per_atom": 11, "magnetic_order": "none"}, "notes_on_the_results": {"notes": ["Two bands meet at the valence top, to within 5 meV."]}, "run_times": {"this_property": ["r²SCAN single point with band energies, 2 runs (13 atoms, 81 k-points): 9 s (bands at 18 k-points) and 11 s (bands at 40 k-points) on 4 vCPUs (Intel Xeon).", "r²SCAN single point with band energies, 4 runs (13 atoms, 81 k-points): from 10 s (bands at 247 k-points) to 15 s (bands at 320 k-points) on 16 vCPUs (Intel Xeon), summing to 50 s.", "BoltzTraP2, band interpolation and Boltzmann transport (13 atoms, 6 bands, 521 irreducible k-points): 15 s on 4 vCPUs (AMD EPYC).", "Together these used 16 vCPU-minutes."]}}